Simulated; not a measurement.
{"film": "amorphous In–Ga oxide (In:Ga = 1:5)", "defect": "one added H", "method": "Plane-wave PAW DFT in VASP 6.6.1, with the potentials In_d, Ga_d_GW, Zn, O and H, at 450 eV, in a periodic amorphous cell of about 72 metal atoms, made self-consistent at the one k-point (¼, ¼, ¼). Each run begins with a rough one in PBEsol, which in a charged cell gives a BRMIX warning, as it starts from neutral atoms. Every run is a single point at a structure that r²SCAN relaxed in our DFT code, in a cell that a learned potential had quenched. A defect's structure is a minimum from a search about one site. It needn't be the lowest there, nor its charge the stable one. The cell has one defect for about 100 O, and a uniform background cancels any charge. Its O are matched to the perfect film's by the least movement, which also names any vacant site, and a distance from the defect is from the nearest of that site and its H. r²SCAN and LAK are meta-GGAs, and HSE06 is a screened hybrid. A quadrupole coupling, as NMR sees it, is C_Q = eQV_zz/h, where V_zz is the largest principal value in size of the electric field gradient at the nucleus, with the atoms at rest and no spin. η is that tensor's asymmetry, from 0 to 1, and near 1 the sign of C_Q means little. Q is 2.85783 for ²H, −25.58 for ¹⁷O, 772 for ¹¹⁵In, 107 for ⁷¹Ga and 122 for ⁶⁷Zn, in mb (Pyykkö, Mol. Phys. 116, 1328, 2018), the last good to 8%. The cores are frozen, so their polarisation is left out. The atoms described are any H, any hydroxyl's O, the nearest metal to any H on metal and, where electrons are trapped, the nearby metal or pair of metals whose spheres gain most s electrons in r²SCAN. Beside an H, those must also match the metals that hold the electrons in our DFT code. If that leaves no O or no metal, the most changed one is added, which is that within 4 Å whose 1s level the defect moves most, up or down. In, Ga and Zn count as bonded to O within 2.65, 2.35 and 2.5 Å, and to H within 2.45, 2.2 and 2.25, and H to O within 1.3.", "film's_making": "The film is modelled by 8 cubic, periodic and stoichiometric cells of 180 atoms, with no surface and no hydrogen of their own. A learned potential cooled each from a melt, at 10 K/ps from 1,900 to 700 K, at no pressure. r²SCAN relaxed the cells to zero pressure, though a cube keeps a shear stress of about 1 GPa, and aged them: it put a vacancy (neutral, and +2) or a proton at each O, or a hydride beside each metal atom, relaxed, undid that and relaxed again, and kept any form that was over 0.04 eV lower with no O–O or metal–metal bond. A wider search can still find lower ones. A sputtered or ALD film isn't made so, and its structure may differ.", "known_errors": "Against PySCF's r²SCAN with all electrons in 11 small molecules, the gradients at In, Ga and Zn were on average 10 to 12% too small with the usual potentials, and 2 to 4% with semicore ones, which free the next s and p shells. With either they were about 4% too small at O, and 3% too large at H. In four cells of amorphous InGaZnO₄, semicore potentials raised In's by 10%, Ga's by 9% and Zn's by 4%. No value here is corrected for that. In five defects' cells with the usual potentials, a cutoff of 600 eV or four k-points moved an element's in r²SCAN by under 1% on average. No larger cell was tried, and no second code has repeated a film.", "lab_check": "Against seven measured couplings of Zn, Ga and O in crystalline oxides and hydroxides, r²SCAN's median miss was 20%, which misses our bar of 15%, LAK's 20% and HSE06's 18%. r²SCAN's were 20 to 26% too small at three Ga, 43% at the one Zn, and up to 17% too large at three O. With semicore potentials, which we tried afterwards, its median miss was 18%. We found none at In or H, or in a film.", "series": "Quadrupole couplings: added H atoms in amorphous In–Ga oxide (In:Ga = 1:5)", "cell": {"name": "cell 4, site 106", "atoms_with_no_defect": "In12 Ga60 O108", "side_Å": 13.06, "film's_density_g/cm³": 5.5}, "charge": "+1", "hydrogen_is": "a hydroxyl", "atoms_within_4_Å_of_the_defect_or_described_below,_by_their_numbers_in_this_cell,_xyz_in_Å": "H 180: 0.00 0.00 0.00; O 133: 0.80 0.27 0.49; O 77: -1.91 -0.21 -0.78; Ga 49: 2.09 -0.63 -0.55; Ga 62: -2.16 -0.48 1.09; Ga 46: 0.45 2.16 1.14; O 106: -1.79 1.45 1.11; O 90: 1.38 -0.10 -2.24; O 96: -0.14 2.56 -0.61; Ga 22: -1.84 1.71 -1.00; O 173: -0.81 -0.98 2.46; O 124: 1.85 -2.38 -0.43; Ga 59: 0.83 -0.32 3.03; O 99: -2.16 -2.34 0.74; O 160: 0.63 1.55 2.93; In 7: 0.75 1.90 -2.71; O 109: -1.27 1.49 -2.82; Ga 24: -2.60 -1.29 -2.11; O 101: 2.35 2.59 1.06; O 171: 2.52 -0.80 2.57; O 179: 3.69 0.34 -0.58; Ga 27: -1.28 -2.82 2.41", "nuclei": [{"nucleus": "²H of atom 180", "is": "a hydroxyl's H", "neighbours_(and_how_many_O_each_metal_has)": "nearest O at 0.974 and 2.07 Å; its O has Ga at 1.89 Å (4 O), Ga at 2.03 Å (6 O)", "C_Q_MHz": {"r²SCAN": 0.265, "LAK": 0.265, "HSE06": 0.267}, "η": {"r²SCAN": 0.1, "LAK": 0.1, "HSE06": 0.09}}, {"nucleus": "¹⁷O of atom 133", "is": "a hydroxyl's O", "neighbours_(and_how_many_O_each_metal_has)": "Ga at 1.89 Å (4 O), Ga at 2.03 Å (6 O); H at 0.974 Å", "from_the_defect_Å": 0.97, "in_the_perfect_film": "Ga at 1.80 Å (4 O), Ga at 1.90 Å (5 O), Ga at 2.10 Å (5 O)", "moved_from_there_Å": 0.31, "in_the_perfect_film_in_r²SCAN": {"C_Q_MHz": 4.84, "η": 0.97}, "C_Q_MHz": {"r²SCAN": 6.96, "LAK": 6.89, "HSE06": 7.05}, "η": {"r²SCAN": 0.81, "LAK": 0.91, "HSE06": 0.78}}, {"nucleus": "⁷¹Ga of atom 46", "is": "the most changed metal within 4 Å", "neighbours": "O at 1.89, 1.90, 1.94, 2.03, 2.14 and 2.35 Å; nearest metal Ga at 2.84 Å", "from_the_defect_Å": 2.49, "in_the_perfect_film": "O at 1.88, 1.90, 1.90, 1.95 and 2.30 Å; nearest metal Ga at 2.87 Å", "moved_from_there_Å": 0.26, "in_the_perfect_film_in_r²SCAN": {"C_Q_MHz": -22.4, "η": 0.26}, "C_Q_MHz": {"r²SCAN": -25.9, "LAK": -26.4, "HSE06": -26.7}, "η": {"r²SCAN": 0.42, "LAK": 0.42, "HSE06": 0.42}}], "other_atoms_within_4_Å": {"columns": "the atom (and its neighbours), its distance from the defect in Å, C_Q in MHz in the perfect film in r²SCAN, the same here in r²SCAN, LAK and HSE06, and η here in r²SCAN", "rows": ["O 77 (Ga3) 2.07 5.01 -4.05 -3.82 4.25 0.99", "Ga 49 (4 O) 2.25 -16.9 -23.0 -23.1 -23.9 0.46", "Ga 62 (5 O) 2.47 19.7 15.7 15.8 16.2 0.96", "O 106 (Ga4) 2.56 -3.13 -3.17 -2.97 -3.30 0.75", "O 90 (InGa2) 2.63 5.90 5.60 5.22 5.83 0.25", "O 96 (In2Ga2) 2.64 -2.33 -2.69 -2.61 -2.73 0.83", "Ga 22 (5 O) 2.70 -11.5 -14.1 -14.3 -14.6 0.49", "O 173 (Ga3) 2.77 4.89 5.23 4.85 5.44 0.67", "O 124 (Ga2, was Ga3) 3.04 4.77 -5.64 -5.23 -5.90 0.64", "Ga 59 (4 O, was 5 O) 3.16 -25.5 -23.6 -23.6 -24.7 0.74", "O 99 (Ga3) 3.27 3.12 3.17 2.92 3.29 0.63", "O 160 (Ga3) 3.37 4.71 5.30 5.05 5.43 0.19", "In 7 (6 O) 3.39 191 216 215 226 0.85", "O 109 (InGa2) 3.43 5.62 5.80 5.55 5.94 0.46", "Ga 24 (4 O) 3.59 24.6 23.0 23.0 23.9 0.57", "O 101 (Ga3) 3.65 5.43 5.50 5.18 5.65 0.18", "O 171 (Ga2) 3.69 -6.74 -6.73 -6.42 -6.92 0.56", "O 179 (InGa2) 3.75 5.41 5.57 5.25 5.73 0.16", "Ga 27 (5 O) 3.92 -7.9 -7.7 -7.7 -8.0 0.94"]}, "run_times": ["r²SCAN ground state, with core levels and field gradients, in VASP, 2 runs (180 to 181 atoms): 645 to 686 s each on 16 vCPUs (Intel Xeon).", "LAK ground state, with core levels and field gradients, in VASP (181 atoms): 1,383 s on 16 vCPUs (AMD EPYC).", "HSE06 ground state, with core levels and field gradients, in VASP (181 atoms): 4,318 s on 16 vCPUs (AMD EPYC)."]}